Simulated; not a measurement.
{"formula": "Y3CuO6", "space_group": "P-1", "property": "self-trapping of a carrier as a small polaron", "of": {"carrier": "electron"}, "method": {"name": "r²SCAN supercell at one k-point, searched from several distortions in PBEsol, with the carrier's self-interaction avoided by taking its energy from an orbital of the distorted, neutral cell and its forces from a run with a twentieth of it, and corrected for the cell's size", "program": "VASP 6.6.1, with our DFT code for the permittivities, and pydefect 0.10.1 for the correction", "known_error": "In 34 cases in oxides and halides, of which only three were free holes, it agreed with measurement on whether a carrier traps itself."}, "notes": ["The supercell has 60 atoms, and its images lie 9.9 Å apart. In that cell, at one mean-value k-point, away from Γ, VASP relaxed two starting distortions with PBEsol, and then with r²SCAN the lowest that stayed localised. In r²SCAN, at that k-point, the undistorted cell's lowest empty orbital is 47% on Cu, 42% on O and 11% on Y, counting only what lies within spheres about the atoms, which would miss much of it if it is s-like. The electron's level is the energy of the lowest empty orbital of the distorted, neutral cell.", "The remaining notes are on the crystal's structure and ground state.", "In our tests on oxides and fluorides of Cu or Ag that is beyond divalent, the gap in r²SCAN was typically 45 to 65% narrower than HSE06's, which may itself be too wide."], "values": {"trapping_energy_eV": null}, "structure": {"cell": {"a": 3.579, "b": 5.394, "c": 6.826, "alpha": 91.11, "beta": 102.29, "gamma": 91.53}, "sites": [["Y", "1a", 0, 0, 0], ["Y", "2i", 0.3908, 0.468, 0.73], ["Cu", "1b", 0, 0, 0.5], ["O", "2i", 0.1236, 0.8049, 0.302], ["O", "2i", 0.1499, 0.2904, 0.388], ["O", "2i", 0.4798, 0.7428, 0.9788]], "relaxed_in": "r²SCAN", "starting_structure": "a calculated one from the Open Quantum Materials Database"}, "ground_state": {"method": "r²SCAN", "program": "our DFT code", "energy_above_hull_meV_per_atom": 20, "magnetic_order": "none"}, "notes_on_the_results": {"notes": ["Self-trapping energy: not settled, since from one starting structure its level reached the other band edge, which a semilocal gap puts too near, and the method can't follow it there. Another starting structure left the electron on a single Cu (one with 4 O neighbours), where it gains 0.42 eV over a free one at the conduction-band bottom, so by this method the trapping energy is at least that.", "In that state its level lies 0.99 eV below the conduction-band bottom. These numbers, and the structure below, are only for information and may be wrong.", "40% of its orbital is on one Cu, with 39% in all on four O nearby. The Cu's 4 bonds to O, of 1.84 to 1.88 Å, lengthen by 0.07 Å.", "These energies already include pydefect's correction for the cell's small size, mostly for the ions' polarisation beyond it. It lowers the electron's energy by 0.27 eV and deepens its level by 0.51 eV, but those parts depend on the supercell. The correction uses a high-frequency permittivity of 4.0 to 6.1 by axis, and a static permittivity of 12 to 21 by axis."]}, "run_times": {"this_property": ["Our DFT code, r²SCAN single point (10 atoms, 84 k-points): 9 s on 4 vCPUs (AMD EPYC).", "Our DFT code, r²SCAN DFPT Γ-point phonons, permittivity and Born charges with their ground state (10 atoms, 192 k-points, further k-points of its own for the field's response): 38 s on 16 vCPUs (Intel Xeon).", "pydefect, finite-size charge corrections, 2 runs: 3 s each on 4 vCPUs."]}}